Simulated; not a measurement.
{"formula": "Ta3N5", "space_group": "Cmcm", "property": "the electronic and static permittivities, Born charges and optical vibrations at Γ", "method": {"name": "the dielectric response, starting from the crystal as relaxed in r²SCAN+D3", "program": "our DFT code", "run_in": "r²SCAN+D3", "as_run": ["Our DFT code calculated the response to a field and the vibrations at Γ by perturbation theory in r²SCAN+D3, for the relaxed crystal. The k-mesh may be coarse for the vibrations. It wasn't refined further, since a small error in their forces would change the static permittivity by under 4%."], "by_quantity": ["birefringence: r²SCAN+D3, of the electrons alone, at long wavelengths; in size", "refractive index: r²SCAN+D3, of the electrons alone, at long wavelengths"], "in_general": "Perturbation theory gives the electronic permittivity and, except in most magnets, the Born charges. Where it can't take the ground state's functional, another stands in. Harmonic vibrations give the ions' part. Against measurements, r²SCAN's electronic permittivity was typically 5% off (HSE06's 2%), at worst 31% high or 66% low, and the top frequency 3%. Across 120 crystals, r²SCAN's static permittivity was typically 4% off below 20, and 21% above. Our DFT code gives the electrons' response and force constants. A repeat uses VASP. Our own scripts take slopes where runs give only forces or Berry phases, impose symmetry and sum rules, find the modes, and apply Gonze and Lee's formulas."}, "caution": "Some of these results are doubtful; see the notes after them.", "structure": {"cell": {"a": 3.866, "b": 10.237, "c": 10.269}, "sites": [["Ta", "4c", 0, 0.1969, 0.25], ["Ta", "8f", 0, 0.1334, 0.5601], ["N", "4c", 0, 0.7632, 0.25], ["N", "8f", 0, 0.047, 0.119], ["N", "8f", 0, 0.3081, 0.0739]], "relaxed_in": "r²SCAN+D3", "starting_structure": "a measured one from the Crystallography Open Database"}, "values": {"electronic_permittivity": 9.41, "static_permittivity": 41.1, "refractive_index": 3.067, "birefringence": 0.086, "lowest_optical_vibration_at_Γ_in_cm⁻¹": 88, "highest_vibration_at_Γ_without_the_longitudinal_shift_in_cm⁻¹": 906, "highest_vibration_at_Γ_with_the_longitudinal_shift_in_cm⁻¹": 964}, "notes_on_the_results": {"notes": ["Our DFT code calculated the response to a field and the vibrations at Γ by perturbation theory in r²SCAN+D3, for the relaxed crystal. The k-mesh may be coarse for the vibrations. It wasn't refined further, since a small error in their forces would change the static permittivity by under 4%.", "Electronic permittivity ε∞, with the ions held: 9.55 along a, 9.60 along b and 9.08 along c, with a mean of 9.41. Well below the gap and above the vibrations, the mean gives a refractive index of 3.067, and the birefringence is 0.086.", "Born charges in e, as means over directions: Ta1 +7.44 (principal values +6.60, +7.05 and +8.67), Ta2 +6.83 (principal values +5.51, +7.11 and +7.87), N1 −4.33 (principal values −6.27, −4.08 and −2.65), N2 −4.04 (principal values −6.82, −4.21 and −1.07), N3 −4.35 (principal values −6.43, −3.60 and −3.03).", "Static permittivity, with the ions free and the cell held: 32.5 along a, 37.1 along b and 53.6 along c, with a mean of 41.1. Of the 31.7 that the ions add to the mean, 6.46 comes from the vibration at 472 cm⁻¹ (kinetic energy 94% N), 6.40 from that at 323 cm⁻¹ (92% N) and 6.09 from that at 277 cm⁻¹ (86% N and 14% Ta). The lowest vibration that adds 0.1 or more is at 91 cm⁻¹ (93% Ta), and adds 2.86. The polar vibrations' mean frequency, weighted by what each adds and taken over inverse squares, is 224 cm⁻¹.", "Optical vibrations at Γ, without the longitudinal shift, run from 88 to 906 cm⁻¹, and number 45. The lowest one's kinetic energy is 93% Ta, and the highest one's 100% N. With the field that a long polar wave brings, the highest frequency in any direction is 964 cm⁻¹."]}, "run_times": {"this_calculation": ["Our DFT code, r²SCAN+D3 DFPT Γ-point phonons, permittivity and Born charges with their ground state (16 atoms, 80 k-points, further k-points of its own for the field's response): 1.7 min on 16 vCPUs (Intel Xeon)."]}}